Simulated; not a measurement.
{"formula": "Si", "space_group": "Fd-3m", "property": "a dopant's or impurity's charge states, levels and formation energy", "of": {"defect": "Be on Si's site"}, "series": ["Guests on Si's site in Si (Fd-3m)", "Be on Si's site in different crystals"], "results": {"r²SCAN": {"method": {"name": "r²SCAN supercell at one k-point, searched from several starting structures in PBEsol, corrected for its size, and set against HSE06's band edges, with the energies of the states that are stable or nearly so from a larger supercell of 128 atoms at four k-points", "program": "VASP 6.6.1 for the supercells and the alignment of the band edges, and our DFT code for the host's permittivities, gap in HSE06 and competing phases, with our own scripts for the search, the relaxations and the size correction", "known_error": "As it's run here, against 16 measured levels of s and p elements on a site (12 in Si or Ge), this method was 0.09 eV off on average, or 7% of the gap (34% at worst), where guessing mid-gap is 31% off. That passed our mark. It gave no value for 2 more. The tests of the method as it's run here weren't blind: the calculation, and our rules for which values count, were refined after results on those cases had been seen, though nothing was fitted to them. Formation energies were checked only for 8 interstitial 3d metals in Si, and were 0.43 eV (16%) from measured ones on average, and mostly too low.", "formation_energies": "They are VASP's, all lowered by 0.04 eV, which is our DFT code's difference from it on single points at a charge of −2, each with its own elements. That is because VASP's PAW files here are lighter."}, "values": {"host_band_gap_in_HSE06_eV": 1.14, "stable_charges": [0, -1, -2], "further_charges_may_be_stable": true, "transition_levels": [{"charges": "0/-1", "above_valence_band_eV": 0.2, "below_conduction_band_eV": 0.94, "kind": "probably a shallow acceptor"}, {"charges": "-1/-2", "above_valence_band_eV": 0.47, "below_conduction_band_eV": 0.67}], "formation_energy_with_fermi_level_at_valence_band_top_eV": {"0": 2.51, "-1": 2.71, "-2": 3.19}, "formation_energy_with_fermi_level_in_mid_gap_eV": 2.04, "growth_for_these_energies": {"favours_the_defect": "most", "chemical_potentials_from_elements_at_0_K_eV": {"Be": 0.0, "Si": 0.0}, "in_equilibrium_with": ["elemental Be"]}, "unpaired_electrons": {"0": null, "-1": 1, "-2": 0}}, "bader_charges": {"method": "Bader's partition of r²SCAN's density in our DFT code, on VASP's structures and spins, in units of e. They are usually much smaller than formal charges.", "doubt": "For this defect, or for many in silicon, our DFT code warned of the partition, or left some electrons in basins without a nucleus. So all these charges may be far off.", "by_the_cell's_charge": {"0": {"guest": 1.46, "atom_that_it_replaces": 0.0, "nearest_neighbours": [{"element": "Si", "count": 4, "mean_charge": -0.19, "in_the_perfect_crystal": 0.0}]}, "−1": {"guest": 1.46, "atom_that_it_replaces": 0.0, "nearest_neighbours": [{"element": "Si", "count": 4, "mean_charge": -0.17, "in_the_perfect_crystal": 0.0}]}, "−2": {"guest": 1.47, "atom_that_it_replaces": 0.0, "nearest_neighbours": [{"element": "Si", "count": 4, "mean_charge": -0.09, "in_the_perfect_crystal": 0.0}]}}}, "second_code": {"method": "Our DFT code repeated the stable states in r²SCAN as single points on VASP's structures and spins, with its own PAW files and its own energies of the elements. It then searched each for a lower electronic state, with the spin free and the atoms held. The structures, the band edges, any change in a larger supercell and any hydrogen-like estimate are taken from the first calculation, so those aren't checked.", "levels_above_valence_band": {"(0/−1)": {"VASP_eV": 0.2, "dft_eV": 0.2, "difference_as_percent_of_the_gap": -0.1}, "(−1/−2)": {"VASP_eV": 0.47, "dft_eV": 0.46, "difference_as_percent_of_the_gap": -1.3}}, "formation_energy_from_the_elements_in_mid_gap": {"VASP_eV": 2.08, "dft_eV": 2.04}, "search_by_charge": {"0": "It found no state more than 0.05 eV lower.", "−1": "It found no state more than 0.05 eV lower.", "−2": "It found no state more than 0.05 eV lower."}}}, "HSE06": {"method": {"name": "HSE06 supercell at one k-point, with the atoms relaxed from where r²SCAN left them after a search in PBEsol, and corrected for its size, with r²SCAN's changes of energy in a larger supercell of 128 atoms at four k-points", "program": "Our DFT code, after the semilocal runs in VASP 6.6.1, with our own scripts for the search, the relaxations and the size correction", "known_error": "As it's run here, against 18 measured levels of s and p elements on a site (13 in Si or Ge), this method was 0.08 eV off on average, or 9% of the gap (36% at worst), and mostly too high, where guessing mid-gap is 32% off. That passed our mark. The tests of the method as it's run here weren't blind: the calculation, and our rules for which values count, were refined after results on those cases had been seen, though nothing was fitted to them."}, "values": {"host_band_gap_eV": 1.14, "stable_charges": [0, -1, -2], "further_charges_may_be_stable": true, "transition_levels": [{"charges": "0/-1", "above_valence_band_eV": 0.25, "below_conduction_band_eV": 0.89, "doubt": "Its hole may be widely spread, which in so small a cell makes it too deep"}, {"charges": "-1/-2", "above_valence_band_eV": 0.54, "below_conduction_band_eV": 0.6, "doubt": "Its hole may be widely spread, which in so small a cell makes it too deep"}]}}, "DD-RSH-CAM": {"method": {"name": "DD-RSH-CAM supercell at one k-point, with the atoms relaxed from where r²SCAN left them after a search in PBEsol, and corrected for its size, with r²SCAN's changes of energy in a larger supercell of 128 atoms at four k-points", "program": "Our DFT code, after the semilocal runs in VASP 6.6.1, with our own scripts for the search, the relaxations and the size correction", "known_error": "As it's run here, against 16 measured levels of s and p elements on a site (13 in Si or Ge), this method was 0.10 eV off on average, or 10% of the gap (42% at worst), and mostly too high, where guessing mid-gap is 31% off. That passed our mark. It gave no value for 2 more. The tests of the method as it's run here weren't blind: the calculation, and our rules for which values count, were refined after results on those cases had been seen, though nothing was fitted to them."}, "values": {"host_band_gap_eV": 1.09, "stable_charges": [0, -1, -2], "further_charges_may_be_stable": true, "transition_levels": [{"charges": "0/-1", "above_valence_band_eV": 0.31, "below_conduction_band_eV": 0.78, "doubt": "Its hole may be widely spread, which in so small a cell makes it too deep"}, {"charges": "-1/-2", "above_valence_band_eV": 0.57, "below_conduction_band_eV": 0.52, "doubt": "Its hole may be widely spread, which in so small a cell makes it too deep"}]}}}, "formation_energy_from_the_elements_in_mid_gap": {"about": "The guest comes from its element at 0 K, and any atom that it replaces returns to its own, so no compound limits their chemical potentials. The Fermi level is in the middle of HSE06's gap, and each method has its own lowest charge there. The elements have r²SCAN's structures and magnetic orders in each method, but for weak moments and moves worth under 0.05 eV, and any change that r²SCAN found in a larger supercell is added in each. Unless it's noted otherwise, the r²SCAN and rev-vdW-DF2 values are VASP's, shifted by our DFT code's difference from it on single points in r²SCAN. The HSE06 value comes from the same code and supercells as its levels, with no dispersion forces. The rev-vdW-DF2 value comes from single points in VASP on r²SCAN's structures and spins, at each charge within 0.5 eV of the lowest in r²SCAN. HSE06's and rev-vdW-DF2's formation energies haven't been checked against measurements.", "r²SCAN": {"program": "VASP, shifted towards our DFT code", "charge": -2, "energy_eV": 2.04}, "HSE06": {"program": "our DFT code", "charge": -2, "energy_eV": 2.0, "by_charge_with_fermi_level_at_valence_band_top_eV": {"0": 2.35, "−1": 2.6, "−2": 3.14}}, "rev-vdW-DF2": {"program": "VASP, shifted towards our DFT code", "charge": -2, "energy_eV": 1.67}, "agreement": {"on_the_sign": "they agree", "spread_eV": 0.37, "spread_as_percent_of_the_mean_size": 19}}, "explaining_quantities": {"about": "These are for the first supercell, and the charges that came out stable, except those whose energy is only an estimate. Each functional relaxes from the last one's structure, and stops once it's predicted to gain under 8 meV more (16 in r²SCAN, after its first step), so distances may be a few hundredths of an Å off its own minimum, or still the last one's. One k-point can split bonds that should be equal, by as much as 6% for a soft centre in a narrow gap, and so a splitting of that size doesn't show a real distortion. A guest's move off its site may be false too. Orbitals are Kohn–Sham ones at the supercell's one k-point, which misses the band edges, and count from that functional's own valence-band top with no correction for the cell's charge, so they aren't transition levels. The nearest atoms needn't all be bonded.", "host_band_edges_on_r²SCAN's_structure_with_the_mean_potentials_aligned": {"r²SCAN": {"valence_band_top_eV": 0.0, "conduction_band_bottom_eV": 0.79}, "HSE06": {"valence_band_top_eV": -0.26, "conduction_band_bottom_eV": 0.88}}, "host_static_permittivity_in_r²SCAN_principal_values": [11.7, 11.7, 11.7], "r²SCAN": {"moments_and_shares": "within VASP's atomic spheres", "nearest_atoms_of_the_replaced_atom_Å": {"Si": [2.35, 2.35, 2.36, 2.36]}, "by_charge": {"0": {"is_settled": false, "nearest_atoms_Å": {"Si": [2.18, 2.19, 2.28, 2.29]}, "guest_off_its_site_Å": 0.03, "largest_move_of_a_host_atom_Å": 0.17, "the_cell's_moment_μB": 0, "highest_filled_orbital": {"eV": -0.39, "percent_on_the_guest": 15}, "lowest_empty_orbital": {"eV": 0.24, "percent_on_the_guest": 7}}, "-1": {"nearest_atoms_Å": {"Si": [2.2, 2.2, 2.23, 2.24]}, "guest_off_its_site_Å": 0.02, "largest_move_of_a_host_atom_Å": 0.18, "the_cell's_moment_μB": 1, "moment_on_the_guest_μB": 0.06, "highest_filled_orbital": {"eV": 0.08, "percent_on_the_guest": 6}, "lowest_empty_orbital": {"eV": 0.29, "percent_on_the_guest": 9}}, "-2": {"no_atom_moved_in_this_functional": true, "nearest_atoms_Å": {"Si": [2.19, 2.19, 2.2, 2.2]}, "guest_off_its_site_Å": 0.07, "largest_move_of_a_host_atom_Å": 0.21, "the_cell's_moment_μB": 0, "highest_filled_orbital": {"eV": 0.13, "percent_on_the_guest": 8}, "lowest_empty_orbital": {"eV": 1.28, "percent_on_the_guest": 0}}}}, "HSE06": {"moments_and_shares": "Hirshfeld's and Voronoi's, in our DFT code", "nearest_atoms_of_the_replaced_atom_Å": {"Si": [2.35, 2.35, 2.36, 2.36]}, "by_charge": {"0": {"nearest_atoms_Å": {"Si": [2.18, 2.18, 2.29, 2.3]}, "guest_off_its_site_Å": 0.04, "largest_move_of_a_host_atom_Å": 0.16, "the_cell's_moment_μB": 0, "highest_filled_orbital": {"eV": -0.49, "percent_on_the_guest": 13}, "lowest_empty_orbital": {"eV": 0.42, "percent_on_the_guest": 8}}, "-1": {"nearest_atoms_Å": {"Si": [2.2, 2.2, 2.25, 2.26]}, "guest_off_its_site_Å": 0.01, "largest_move_of_a_host_atom_Å": 0.17, "the_cell's_moment_μB": 1, "moment_on_the_guest_μB": 0.09, "highest_filled_orbital": {"eV": 0.0, "percent_on_the_guest": 5}, "lowest_empty_orbital": {"percent_on_the_guest": 11}}, "-2": {"no_atom_moved_in_this_functional": true, "nearest_atoms_Å": {"Si": [2.19, 2.19, 2.2, 2.2]}, "guest_off_its_site_Å": 0.07, "largest_move_of_a_host_atom_Å": 0.21, "the_cell's_moment_μB": 0, "highest_filled_orbital": {"eV": 0.05, "percent_on_the_guest": 7}, "lowest_empty_orbital": {"eV": 1.65, "percent_on_the_guest": 1}}}}, "DD-RSH-CAM": {"moments_and_shares": "Hirshfeld's and Voronoi's, in our DFT code", "nearest_atoms_of_the_replaced_atom_Å": {"Si": [2.35, 2.35, 2.36, 2.36]}, "by_charge": {"0": {"nearest_atoms_Å": {"Si": [2.18, 2.18, 2.29, 2.29]}, "guest_off_its_site_Å": 0.03, "largest_move_of_a_host_atom_Å": 0.17, "the_cell's_moment_μB": 0, "highest_filled_orbital": {"eV": -0.47, "percent_on_the_guest": 13}, "lowest_empty_orbital": {"eV": 0.5, "percent_on_the_guest": 8}}, "-1": {"nearest_atoms_Å": {"Si": [2.19, 2.2, 2.24, 2.25]}, "guest_off_its_site_Å": 0.01, "largest_move_of_a_host_atom_Å": 0.18, "the_cell's_moment_μB": 1, "moment_on_the_guest_μB": 0.08, "highest_filled_orbital": {"eV": 0.02, "percent_on_the_guest": 6}, "lowest_empty_orbital": {"eV": 0.56, "percent_on_the_guest": 10}}, "-2": {"no_atom_moved_in_this_functional": true, "nearest_atoms_Å": {"Si": [2.19, 2.19, 2.2, 2.2]}, "guest_off_its_site_Å": 0.07, "largest_move_of_a_host_atom_Å": 0.21, "the_cell's_moment_μB": 0, "highest_filled_orbital": {"eV": 0.07, "percent_on_the_guest": 7}, "lowest_empty_orbital": {"eV": 1.58, "percent_on_the_guest": 1}}}}}, "structure": {"host": {"relaxed_in": "r²SCAN", "relaxed_by": "our DFT code", "origin_choice": 2, "cell": {"a": 5.444}, "sites": [["Si", "8a", 0.125, 0.125, 0.125]], "starting_structure": "a measured one from the Crystallography Open Database"}, "defect_in_r²SCAN": {"supercell_vectors_Å": [[8.167, -8.167, 0.0], [8.167, 0.0, 8.167], [0.0, -8.167, 8.167]], "the_16_nearest_atoms_from_the_guest_by_charge_Å": {"0, not settled": [["Si", -1.26, -1.27, -1.25], ["Si", 1.28, 1.27, -1.24], ["Si", -1.28, 1.29, 1.37], ["Si", 1.3, -1.29, 1.37], ["Si", -2.68, 2.69, 0.02], ["Si", -2.69, -2.69, -0.02], ["Si", -2.69, -0.02, -2.69], ["Si", 0.03, 2.7, -2.69], ["Si", 2.7, -2.69, 0.02], ["Si", -0.01, -2.7, -2.69], ["Si", 2.7, 0.03, -2.69], ["Si", 2.7, 2.7, -0.02], ["Si", -2.7, 0.02, 2.73], ["Si", 0.03, -2.71, 2.73], ["Si", 0.0, 2.71, 2.73], ["Si", 2.72, -0.01, 2.73]], "-1": [["Si", -1.25, -1.26, -1.3], ["Si", 1.27, 1.26, -1.28], ["Si", -1.27, 1.3, 1.3], ["Si", 1.3, -1.28, 1.3], ["Si", -2.68, -2.68, -0.06], ["Si", -2.69, 0.03, 2.69], ["Si", 0.04, -2.7, 2.69], ["Si", -2.68, 2.7, -0.01], ["Si", 2.7, 2.7, -0.06], ["Si", 2.71, -2.69, -0.01], ["Si", -0.01, 2.71, 2.69], ["Si", -2.68, -0.02, -2.72], ["Si", 2.72, -0.02, 2.69], ["Si", -0.01, -2.69, -2.72], ["Si", 0.04, 2.7, -2.72], ["Si", 2.7, 0.03, -2.72]], "-2": [["Si", -1.28, 1.31, 1.2], ["Si", 1.3, -1.28, 1.2], ["Si", -1.23, -1.24, -1.34], ["Si", 1.24, 1.25, -1.32], ["Si", -2.69, 0.06, 2.63], ["Si", 0.06, -2.69, 2.63], ["Si", 2.71, -0.04, 2.64], ["Si", -2.67, -2.67, -0.12], ["Si", -0.04, 2.71, 2.64], ["Si", 2.69, 2.69, -0.11], ["Si", 2.72, -2.7, -0.04], ["Si", -2.7, 2.72, -0.03], ["Si", -2.68, -0.02, -2.75], ["Si", -0.02, -2.68, -2.75], ["Si", 2.69, 0.04, -2.75], ["Si", 0.04, 2.7, -2.75]]}}}, "notes": {"on all the methods": ["Charges from 0 to −2 were calculated, in a supercell of 54 atoms whose images lie 11.5 Å apart. There, at one mean-value k-point, away from Γ, VASP relaxed 21 defect structures with PBEsol, and then, with r²SCAN, the best at each charge that the defect held. A relaxation stops, often at its first step in the second functional, once it is predicted to gain under 4 meV more in the first or 8 meV in the second (16 after its first step), and that gain is counted. One that runs out of steps may have up to 50 meV left. The size correction (after Kumagai and Oba) uses a static permittivity of 11.7. Of the structures in PBEsol, 12 began from random distortions, at charges of 0, −1 and −2. Where PBEsol left other forms near the best there, the lowest few were relaxed in r²SCAN too. That stage found no clearly lower state that is counted.", "Only the nearest neighbours are listed, so longer bonds may be left out.", "Every value leaves out spin–orbit coupling, which in r²SCAN narrows the host's gap by 0.02 eV (2%).", "The host was relaxed with its symmetry kept. On a coarser k-mesh that both codes took, VASP's gap with the supercell's PAW files differs from our DFT code's in HSE06 by +0.010 eV (+0.9%), and in DD-RSH-CAM by +0.034 eV (+3.1%).", "DD-RSH-CAM's share of exact exchange comes from the electronic permittivity in r²SCAN, and wasn't made self-consistent. Fitted to the screening in the random-phase approximation on r²SCAN's bands, its inverse range is 1.23 Å⁻¹.", "The search can still miss a lower structure. In 91 settled defects of a random sample, twelve further random starting structures at each charge that they held lowered the least energy at some Fermi level by over 0.1 eV in 11, in r²SCAN's first supercell. The median of those falls was 0.4 eV (17% of the gap), and the largest 1.9 eV. Counting unstable charges too, 27 of 424 states fell by over 0.1 eV. This record's values include no such further random structures.", "To scale any error here, 0.1 eV is 8.8% of this crystal's gap in HSE06. The tests and other runs of ours that the methods' notes cite mostly used earlier builds of the programs."], "on r²SCAN": ["Aligned by the mean electrostatic potential, HSE06's valence-band top lies 0.26 eV below r²SCAN's, and its conduction-band bottom 0.09 eV above r²SCAN's, whose gap is 0.79 eV with the supercell's settings. Unless it is said below, a deep level stays put while those edges move, so its depth changes by that edge's shift.", "With r²SCAN, VASP also relaxed the states that are stable or nearly so in a larger supercell, of 128 atoms whose images lie 15.4 Å apart, and corrected them likewise. That changed their energies by +0.15 eV at 0, +0.09 eV at −1 and 0.00 eV at −2. In that cell they and the perfect crystal were last relaxed with four k-points in place of one, which by itself changed their energies by up to 0.01 eV, except that a state with a trapped or a widely spread carrier kept one, and takes that change from a state without it. The results include those changes, while the structures and the relaxation that follows a capture are the first cell's. Any other charge takes the change of the nearest one that was repeated. Counting from the valence-band top, the first cell alone gave (0/−1) at 0.27 eV; (−1/−2) at 0.56 eV.", "At a charge of 0 and −1 the hole has a wide orbital made of the band's own states, so that hole's energy is counted from the valence-band top, and moves with it from r²SCAN to HSE06.", "At a charge of −2, it has 4 Si at 2.19 Å, where Si had 4 Si at 2.36 Å. At a charge of −1, with one unpaired electron and 49% of the atoms' spin on one Be and five Si, it has 4 Si at 2.20 to 2.24 Å, where Si had 4 Si at 2.36 Å. At a charge of 0, it has 4 Si at 2.18 to 2.29 Å, where Si had 4 Si at 2.36 Å.", "The following capture's numbers are only for information, and aren't settled, since a carrier has a wide orbital, which so small a cell confines. At a charge of −1 the defect can capture an electron from the conduction-band bottom, which frees 0.67 eV. The atoms then move, by 0.8 amu^½ Å in mass-weighted distance, and give 0.09 eV to phonons, so the emission peaks at 0.58 eV. They relax too little within the cell for the phonons' energy to be told from noise, but by a classical estimate the band is 0.16 eV wide at half its height at 300 K. As it came, that energy is 57 meV, for a Huang–Rhys factor of 1.5, which is only for information. The two states' parabolas cross 0.98 eV up, which is the classical barrier to capture without light. Any error in HSE06's gap passes into these energies.", "The spin isn't settled, since in the first supercell, with two unpaired electrons the charge of 0 lies only about 0.13 eV higher than with none. No run was made at a positive charge, since the search stops where PBEsol shows no level of the defect's own for more holes, so such a state isn't ruled out.", "The level (0/−1) is probably shallow, since nearly all of its depth is the correction for the cell's size.", "The chemical potentials rest on energies at 0 K in r²SCAN, by our DFT code, of the elements, the host and any competing phases, each relaxed within its symmetry and searched for lower magnetic states in small cells. Those phases were picked from lists of known and predicted crystals by earlier calculations and learned potentials' estimates, so one may have been missed. Unmeasured cells that seem to be only the host with a little of the guest weren't counted."], "on HSE06": ["Our DFT code then relaxed the perfect cell and four of the defect's structures in HSE06, on the same lattice. The perfect cell's atoms hardly moved. The valence-band top is the perfect cell's highest level, moved by HSE06's step from its k-point to the true top, and the gap of 1.1 eV is HSE06's by our DFT code.", "A carrier is widely spread in the hybrid. In so small a cell such a hole's exchange with itself and the size correction tend to make its level too deep, and it may really be shallow.", "At each structure's end our DFT code searched for a lower electronic state, with the net spin free. The atoms were held in that search, so it can miss a state that is lower only once they have moved. For the states that count it found none more than 0.03 eV lower.", "With r²SCAN, VASP also relaxed the states that are stable or nearly so in a larger supercell, of 128 atoms whose images lie 15.4 Å apart, and corrected them likewise. That changed their energies by +0.15 eV at 0, +0.09 eV at −1 and 0.00 eV at −2. In that cell they and the perfect crystal were last relaxed with four k-points in place of one, which by itself changed their energies by up to 0.01 eV, except that a state with a trapped or a widely spread carrier kept one, and takes that change from a state without it. HSE06 wasn't run in that cell, and its energies at those charges are given the same changes. Any other charge takes the change of the nearest one that was repeated.", "As the Fermi level rises through the gap, the defect's charge goes from 0 to −1, then −2. (0/−1) lies 0.25 eV above the valence-band top and 0.89 eV below the conduction-band bottom. (−1/−2) lies 0.54 eV above the valence-band top and 0.60 eV below the conduction-band bottom. No positive state was found to be stable in the gap.", "Counting from the valence-band top, the study from r²SCAN's energies, in the same gap, has (0/−1) at 0.20 eV; (−1/−2) at 0.47 eV.", "At a charge of −2, it has 4 Si at 2.19 Å, where Si had 4 Si at 2.36 Å. At a charge of −1, with one unpaired electron and 47% of the atoms' spin on four Si and one Be, it has 4 Si at 2.20 to 2.26 Å, where Si had 4 Si at 2.36 Å. At a charge of 0, it has 4 Si at 2.18 to 2.30 Å, where Si had 4 Si at 2.36 Å.", "The defect's own relaxation in HSE06 gained 0.02 eV at 0, 0.01 eV at −1 and 0.00 eV at −2. At a charge of 0 and −1 a carrier has a wide orbital, which in so small a cell gains up to 0.12 eV too much by exchange with itself, so it may be bound that much less.", "The following capture's numbers are only for information, and aren't settled, since a carrier has a wide orbital, which so small a cell confines. At a charge of −1 the defect can capture an electron from the conduction-band bottom, which frees 0.60 eV. The atoms then move, by 0.9 amu^½ Å in mass-weighted distance, and give 0.12 eV to phonons, so the emission peaks at 0.49 eV. By the forces that set off that motion, the phonons' mean energy is 55 meV, and so the Huang–Rhys factor is 2.1. That makes the band 0.19 eV wide at half its height in the cold, and 0.21 eV at 300 K. The two states' parabolas cross 0.51 eV up, which is the classical barrier to capture without light. Any error in HSE06's gap passes into these energies.", "No run was made at a positive charge, since the search stops where PBEsol shows no level of the defect's own for more holes, so such a state isn't ruled out."], "on DD-RSH-CAM": ["Our DFT code then relaxed the perfect cell and four of the defect's structures in DD-RSH-CAM, on the same lattice. The perfect cell's atoms hardly moved. The valence-band top is the perfect cell's highest level, moved by DD-RSH-CAM's step from its k-point to the true top, and the gap of 1.1 eV is DD-RSH-CAM's by our DFT code. DD-RSH-CAM's share of exact exchange falls from 100% at short range to 8% at long range, which is the inverse of the crystal's electronic permittivity, and is half way between at 0.4 Å.", "A carrier is widely spread in the hybrid. In so small a cell such a hole's exchange with itself and the size correction tend to make its level too deep, and it may really be shallow.", "At each structure's end our DFT code searched for a lower electronic state, with the net spin free. The atoms were held in that search, so it can miss a state that is lower only once they have moved. For the states that count it found none more than 0.03 eV lower.", "With r²SCAN, VASP also relaxed the states that are stable or nearly so in a larger supercell, of 128 atoms whose images lie 15.4 Å apart, and corrected them likewise. That changed their energies by +0.15 eV at 0, +0.09 eV at −1 and 0.00 eV at −2. In that cell they and the perfect crystal were last relaxed with four k-points in place of one, which by itself changed their energies by up to 0.01 eV, except that a state with a trapped or a widely spread carrier kept one, and takes that change from a state without it. DD-RSH-CAM wasn't run in that cell, and its energies at those charges are given the same changes. Any other charge takes the change of the nearest one that was repeated.", "As the Fermi level rises through the gap, the defect's charge goes from 0 to −1, then −2. (0/−1) lies 0.31 eV above the valence-band top and 0.78 eV below the conduction-band bottom. (−1/−2) lies 0.57 eV above the valence-band top and 0.52 eV below the conduction-band bottom. No positive state was found to be stable in the gap.", "Counting from the valence-band top, the study from r²SCAN's energies, in HSE06's gap of 1.1 eV, has (0/−1) at 0.20 eV; (−1/−2) at 0.47 eV. That puts (0/−1) 0.94 eV and (−1/−2) 0.67 eV below HSE06's conduction-band bottom.", "At a charge of −2, it has 4 Si at 2.19 Å, where Si had 4 Si at 2.36 Å. At a charge of −1, with one unpaired electron and 48% of the atoms' spin on five Si and one Be, it has 4 Si at 2.19 to 2.25 Å, where Si had 4 Si at 2.36 Å. At a charge of 0, it has 4 Si at 2.18 to 2.29 Å, where Si had 4 Si at 2.36 Å.", "The defect's own relaxation in DD-RSH-CAM gained 0.01 eV at 0, 0.01 eV at −1 and 0.00 eV at −2. At a charge of 0 and −1 a carrier has a wide orbital, which in so small a cell gains up to 0.16 eV too much by exchange with itself, so it may be bound that much less.", "The following capture's numbers are only for information, and aren't settled, since a carrier has a wide orbital, which so small a cell confines. At a charge of −2 the defect can capture a hole from the valence-band top, which frees 0.57 eV. The atoms then move, by 0.8 amu^½ Å in mass-weighted distance, and give 0.09 eV to phonons, so the emission peaks at 0.47 eV. By the forces that set off that motion, the phonons' mean energy is 50 meV, and so the Huang–Rhys factor is 1.9. That makes the band 0.16 eV wide at half its height in the cold, and 0.19 eV at 300 K. The two states' parabolas cross 0.59 eV up, which is the classical barrier to capture without light. Any error in DD-RSH-CAM's gap passes into these energies.", "No run was made at a positive charge, since the search stops where PBEsol shows no level of the defect's own for more holes, so such a state isn't ruled out."]}, "run_times": ["HSE06 single point, with a search for lower states, in our DFT code, 2 runs (54 atoms): 11 to 14 s each on one H100.", "HSE06 relaxation, with a search for lower states, in our DFT code (54 atoms): 17 s on one H200.", "HSE06 band edges of the host in our DFT code (2 atoms): 4 s on 16 vCPUs (AMD EPYC).", "HSE06 relaxation, with a search for lower states, in our DFT code, 4 runs (54 atoms): 59 to 173 s each on 8 vCPUs (AMD EPYC).", "DD-RSH-CAM single point, with a search for lower states, in our DFT code (54 atoms): 16 s on one H100.", "DD-RSH-CAM relaxation, with a search for lower states, in our DFT code (54 atoms): 11 s on one H100.", "DD-RSH-CAM band edges of the host in our DFT code (2 atoms): 5 s on 16 vCPUs (AMD EPYC).", "DD-RSH-CAM relaxation, with a search for lower states, in our DFT code, 4 runs (54 atoms): 62 to 179 s each on 8 vCPUs (AMD EPYC).", "DD-RSH-CAM single point, with a search for lower states, in our DFT code (54 atoms): 17 s on one H200.", "HSE06 single point of a reference in our DFT code, 2 runs (2 atoms): 7 to 12 s each on 8 vCPUs (AMD EPYC).", "r²SCAN single point, with a search for lower states, in our DFT code, 4 runs (54 atoms): 20 to 32 s each on 8 vCPUs (AMD EPYC).", "r²SCAN single point of a reference in our DFT code, 2 runs (2 atoms): 3 s each on 8 vCPUs (AMD EPYC)."]}